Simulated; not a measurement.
{"formula": "AgTaO3", "space_group": "R3c", "property": "refractive index and optical absorption", "method": {"name": "r²SCAN by independent particles, moved to HSE06's gap, without excitons, local fields, phonons or spin–orbit coupling", "program": "dft", "known_error": "In our tests on 54 crystals with direct gaps over 1.2 eV, it missed the refractive index measured below the gap by 3% on average, while Abbe numbers were about a quarter too high, and absorption near the edge was often only half the measured."}, "notes": ["The onsets share the error of HSE06's gap. In our tests on 25 oxides of early transition metals to which it gave 2 to 4 eV, HSE06 missed the measured gap, mostly an edge of absorption, by 0.4 eV on average, and was usually too wide.", "Coordinates of k are in the reciprocal axes of the conventional cell.", "The remaining notes are on the crystal's structure and ground state.", "The crystal's structure is within 0.1 Å of space group R-3c.", "r²SCAN puts Cu's and Ag's filled d levels too high, so such a compound's gap is typically 0.8 to 1.5 eV too narrow, and can close."], "caution": "Some of these results are doubtful; see the notes after them.", "values": {"refractive_index_at_long_wavelengths": 2.28, "electronic_permittivity": 5.22, "refractive_index_at_589_nm": 2.37, "birefringence_at_long_wavelengths": 0.006, "birefringence_at_589_nm": 0.003, "abbe_number": 20, "onset_of_direct_absorption_at_1_per_μm_eV": 3.55, "onset_above_band_gap_eV": 0.11, "onset_of_direct_absorption_at_10_per_μm_eV": 4.03, "direct_absorption_at_589_nm_per_μm": 0, "efficiency_of_an_ideal_solar_cell_0.5_μm_thick_by_direct_absorption_percent": 1.0}, "structure": {"cell": {"a": 5.522, "c": 13.766}, "sites": [["Ag", "6a", 0, 0, 0], ["Ta", "6a", 0, 0, 0.2511], ["O", "18b", -0.0006, 0.4417, 0.4982]], "relaxed_in": "r²SCAN", "starting_structure": "a measured one from the Crystallography Open Database"}, "ground_state": {"method": "r²SCAN", "program": "dft", "energy_above_hull_meV_per_atom": 0, "magnetic_order": "none"}, "notes_on_the_results": {"notes": ["Every transition is moved up by 1.12 eV, which makes the least direct gap 3.55 eV, as in HSE06. The band gap in HSE06 is 3.45 eV, and without phonons nothing is absorbed between the two.", "The transition across r²SCAN's least direct gap, at the zone-boundary point k = (0, 0.5, 1), is allowed: its Kane energy 2|p|²/m is 1.05 eV, as a mean over polarisations (0.80 across c and 1.5 along c). That is summed over the 2 transitions within about 0.03 eV of the lowest.", "The polarisations' onsets lie close together: their spread, from where one reaches 1 per μm to where all do, is 0.01 eV.", "Up to 11 eV, the mean ε₂, smoothed, has a peak of 6.1 at 6.4 eV.", "Spin–orbit coupling, which is left out, narrows the least direct gap by 0.13 eV, and may move the onsets by as much."]}, "run_times": {"this_property": ["HSE06 single point with band energies (10 atoms, 4×4×4 k-mesh, bands at 2 k-points): 15 s on 16 vCPUs (AMD EPYC).", "r²SCAN single point with independent-particle optics, 2 runs (10 atoms, 5×5×5 k-mesh): 7 s (1 k-point for the optics, 25 empty bands) and 4.3 min (38 empty bands) on 4 vCPUs (AMD EPYC).", "Together these used 22 vCPU-minutes."]}}